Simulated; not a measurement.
{"what": "The passage of one Ne atom from the gas through monolayer h-BN with a divacancy.", "series": ["Gases through monolayer h-BN with a divacancy (the gas changes)", "Ne through openings in monolayer h-BN (the opening changes)", "Ne through sheets with a divacancy (the sheet changes)"], "method": "Plane-wave PAW DFT in VASP 6.6.1, with Gaussian smearing of 0.01 eV, and a correction of the energy for the cell's dipole. Structures, and every value that names no other method, are from r²SCAN+rVV10 on Γ alone, at its own lattice constant. Structures, paths and vibrations are on quicker settings (450 eV, coarser grids and softer datasets), and the values under energies are single points at 500 eV. At each minimum and top the next lower total moment was tried too. So was the next higher, if the free guest and the empty sheet have that much, if moments were opposed, or if the gap for turning a spin was under 1.2 eV. Where a low-lying state had two or more unpaired electrons on separate atoms, one start with those opposed was tried as well. The values of HSE06+D3(BJ), rev-vdW-DF2, RPBE+D3(0) are single points at those structures, from r²SCAN+rVV10's lowest spin state and any of another total within 0.4 eV, and not their own minima or saddles. D3 is added by the library dftd3, with no three-body term. The periodic cell is neutral, with one guest, and the sheet free-standing, with no substrate or field. Spin is collinear, with no spin–orbit coupling. Energies are static, with no zero-point or thermal terms, except where they say so.", "search": "The learned potential PET-MAD-S 1.6 proposed the structures. It relaxed the gas from 36 random places and turns within the sheet, each at a fixed height and within 2.1 Å of the defect's middle, and from ten above it. From 2 of the lowest of those in which the gas and the sheet stayed whole, it pulled the gas out to both sides, which gave 2 whole ways through. r²SCAN+rVV10 followed the lowest from end to end, by our own optimiser: each image was relaxed across the path, with a spring to its proposed place, and the saddles of any highest humps were then converged with no spring. A saddle's order was tested only in the gas's own vibrations. Minima were relaxed in r²SCAN+rVV10 with every atom free and the cell fixed. No way was tried on which the gas comes out in pieces or changes atoms with the sheet, and reactions weren't searched for, so a lower route or minimum may exist.", "lab_check": "This kind missed four of its five marks against measurements, in r²SCAN+rVV10, one of them only for want of two rates. The barriers out of bilayer silica's cage for Ar, Kr and Xe are 1% under, 11% over and 22% over those that we infer from release temperatures on Ru (Zhong et al., Adv. Funct. Mater. 29, 1806583), so their rise from Ar to Xe is 57% too steep. Ten wells on graphene are 19% deeper in all than values scaled from graphite's, and neon's twice as deep. Three wells' heights are within 4%. Of twelve measured limits on rates through perfect sheets, ten are met, and for two we have no rate. We found no measured barrier for a known vacancy, boundary or hole, so those are unchecked.", "known_errors": "The search can miss a lower path or minimum. Eight random cases were searched again, harder and from another seed: seven gave the same within 2 meV, and one a top 16% higher. In cells 1.8 times as large, three cases on graphene and h-BN had tops and wells within 7%. The other functionals are at the main one's lattice constant, so part of their spread is strain. In graphene and h-BN, RPBE gains about 0.8 eV for each Å by which the sheet's bonds lengthen in all, which can be most of a low barrier, and rev-vdW-DF2 a third of that. On the chalcogenides that turns the relaxations' noise into up to 0.01 eV, or all of helium's well. ", "definitions": "Energies count from the free, relaxed gas and the empty sheet, unless they say otherwise. The path runs from above the sheet to below it. A height is that of the gas's centre of mass over the sheet's middle plane, as that lies about the opening. A well is a minimum in which the gas is whole, and none of its atoms lies within 1.2 times their covalent radii's sum of one of the sheet's. A minimum that fails that test counts as bonded, but for a noble gas's. The energy that is simply called the well's is that of the lowest before the path's first hump, or where the faces are alike, of any deeper one after its last, whose mirror image would come first. One within the opening is any between the first and last humps, and can lie outside the sheet. The contacts are the shortest, and the tightest for the atoms' covalent radii, and needn't be whole shells. An element's widening is the mean move, away from the gas and within the sheet's plane, of its atom that is nearest to the gas and any up to 0.3 Å further.", "empty_sheet": {"cell": "B35N35", "lattice_constant_A": 2.498, "faces_are_alike": true, "widest_straight_channel_radius_to_the_nuclei_A": 1.8, "buckling_A": 0.03, "cell_moment_muB": 0, "gap_between_the_cells_levels_at_Γ_eV": {"r²SCAN+rVV10": 2.36, "HSE06+D3(BJ)": 3.51}, "about": "It was relaxed from the lowest form that an earlier search, in our DFT code, had found from starts near the plain cut. One whose atoms have hopped to other sites could be lower.", "largest_move_as_the_opening_relaxed_A": 0.34}, "free_gas": {"moment_muB": 0}, "energies": {"top_over_the_free_gas_eV": {"r²SCAN+rVV10": 2.73, "HSE06+D3(BJ)": 2.91, "rev-vdW-DF2": 3.27, "RPBE+D3(0)": 3.41}, "well_over_the_free_gas_eV": {"HSE06+D3(BJ)": -0.029, "rev-vdW-DF2": -0.035, "RPBE+D3(0)": -0.034}, "well_within_the_opening_over_the_free_gas_eV": {"r²SCAN+rVV10": -0.06, "HSE06+D3(BJ)": -0.03, "rev-vdW-DF2": -0.036, "RPBE+D3(0)": -0.031}, "top_over_the_well_eV": {"r²SCAN+rVV10": 2.78, "HSE06+D3(BJ)": 2.94, "rev-vdW-DF2": 3.31, "RPBE+D3(0)": 3.44}, "top_over_the_well_within_the_opening_eV": {"r²SCAN+rVV10": 2.79, "HSE06+D3(BJ)": 2.94, "rev-vdW-DF2": 3.31, "RPBE+D3(0)": 3.44}}, "the_gas's_vibrations_per_cm": {"about": "Harmonic, with the sheet held still, and negative where imaginary. Those under about 100 are within the noise.", "at_the_top": [254, 270], "along_the_path": -114}, "what_zero_point_energy_would_add_to_the_top_eV": 0.033, "rates": {"about": "Passages a second through one opening, from the gas at 1 bar, by harmonic transition-state theory with no tunnelling: the prefactor times exp(−top/kT). The prefactor has the ideal gas's free energy, and its vibrations and zero-point energy, free and at the top, with the sheet held still and soft or imaginary modes taken as at least 50 cm⁻¹. It counts one saddle, however many alike there are, and assumes that the opening is empty, so it's rough, by a factor of ten or more. A method whose rate would exceed that at which the gas arrives at the channel is left out.", "at_25_C": {"the_gas's_entropy_J_per_mol_K": 146, "log10_of_arrivals_per_s": 8.5, "log10_of_the_prefactor_per_s": 6.0, "log10_of_the_rate_per_s": {"r²SCAN+rVV10": -40.2, "HSE06+D3(BJ)": -43.2, "rev-vdW-DF2": -49.3, "RPBE+D3(0)": -51.7}, "spread_in_decades": 11.5}, "at_400_C": {"the_gas's_entropy_J_per_mol_K": 163, "log10_of_arrivals_per_s": 8.4, "log10_of_the_prefactor_per_s": 6.2, "log10_of_the_rate_per_s": {"r²SCAN+rVV10": -14.2, "HSE06+D3(BJ)": -15.6, "rev-vdW-DF2": -18.3, "RPBE+D3(0)": -19.3}, "spread_in_decades": 5.1}}, "well_before_the_top": {"height_A": 3.03, "from_the_axis_A": 3.59, "closest_contacts_A": ["Ne to B 3.04", "Ne to N 3.28"], "bader_charge_e": -0.01, "largest_move_of_a_sheet_atom_A": 0.02, "cell_moment_muB": 0, "gap_between_the_cells_levels_at_Γ_eV": {"r²SCAN+rVV10": 2.36, "HSE06+D3(BJ)": 3.51}}, "well_within_the_opening": {"height_A": -2.77, "from_the_axis_A": 0.19, "closest_contacts_A": ["Ne to B 3.30", "Ne to N 3.22", "Ne to B 3.40", "Ne to N 3.32", "Ne to B 3.47", "Ne to N 3.54"], "bader_charge_e": -0.01, "widening_A": {"B": 0.0, "N": 0.0}, "largest_move_of_a_sheet_atom_A": 0.01, "cell_moment_muB": 0, "gap_between_the_cells_levels_at_Γ_eV": {"r²SCAN+rVV10": 2.38, "HSE06+D3(BJ)": 3.53}}, "top_of_the_path": {"height_A": -0.01, "from_the_axis_A": 0.49, "closest_contacts_A": ["Ne to B 2.04", "Ne to B 2.04"], "bader_charge_e": -0.04, "widening_A": {"B": 0.56}, "largest_move_of_a_sheet_atom_A": 0.84, "sheet_bonds_opened": ["B–B from 1.94 to 3.41 Å"], "cell_moment_muB": 0, "gap_between_the_cells_levels_at_Γ_eV": {"r²SCAN+rVV10": 1.57, "HSE06+D3(BJ)": 2.4}, "energy_of_deforming_the_sheet_alone_eV": 2.36}, "path": {"about": "In r²SCAN+rVV10 on the quicker settings, with the smearing's entropy. Here energies count from the first image, in which the gas is already near the sheet, at about -0.05 eV from the free gas. The images include the saddles that were climbed. The others are only roughly relaxed, on springs, and can lie a few per cent over those. Of two humps that mirror each other only one was climbed. ", "images_height_A": [3.01, 2.94, 2.94, 2.94, 2.97, 2.99, 3.0, 2.91, 2.89, 2.84, 2.6, 1.57, -0.01, -1.13, -2.35, -2.64, -1.98, -2.12, -2.25, -2.39, -2.35, -2.54, -3.01], "saddles": [{"height_A": -0.01, "eV": 2.86}]}, "structures": {"about": "Cartesian positions in Å, from r²SCAN+rVV10, of the guest and then of 24 of the sheet's atoms about its way.", "cell": [[14.99, 0.0, 0.0], [-7.495, 12.982, 0.0], [0.0, 0.0, 14.0]], "empty": ["B -1.98 2.48 0.00", "N -0.88 1.57 0.00", "N -1.92 3.93 0.01", "B 1.91 -3.95 0.01", "B 0.84 -1.61 0.00", "N 1.96 -2.52 0.01", "B 1.81 0.07 0.00", "N 3.16 -0.43 0.00", "B 0.48 2.24 -0.01", "N 1.76 1.56 -0.01", "N 0.55 3.78 -0.01", "B 3.23 -1.86 0.01", "B 4.38 0.32 0.00", "B 3.02 2.39 -0.01", "N 4.32 1.76 0.00", "N -4.36 -0.31 0.00", "N -3.00 -2.36 -0.01", "B -3.14 0.48 0.00", "N -1.80 -0.02 -0.01", "N -3.26 1.88 0.01", "B -0.56 -3.82 -0.01", "N 0.64 -4.62 0.00", "B -1.70 -1.53 -0.01", "N -0.47 -2.30 -0.01"], "well_before_the_top": ["Ne 3.17 -1.68 3.02", "B -1.98 2.48 0.01", "N -0.88 1.57 0.00", "N -1.92 3.93 0.01", "B 1.91 -3.95 -0.01", "B 0.84 -1.61 -0.01", "N 1.96 -2.52 -0.01", "B 1.81 0.07 -0.01", "N 3.16 -0.43 -0.02", "B 0.48 2.24 -0.01", "N 1.76 1.56 -0.01", "N 0.55 3.78 0.00", "B 3.23 -1.86 -0.01", "B 4.38 0.32 -0.01", "B 3.02 2.39 -0.01", "N 4.32 1.76 0.00", "N -4.36 -0.31 0.01", "N -3.00 -2.36 0.00", "B -3.14 0.48 0.01", "N -1.80 -0.02 0.00", "N -3.26 1.88 0.02", "B -0.56 -3.82 -0.01", "N 0.64 -4.62 0.00", "B -1.70 -1.53 -0.01", "N -0.47 -2.30 -0.01"], "well_within_the_opening": ["Ne 0.03 0.19 -2.77", "B -1.98 2.48 0.01", "N -0.88 1.57 0.00", "N -1.92 3.93 0.01", "B 1.91 -3.95 0.01", "B 0.84 -1.61 0.00", "N 1.96 -2.52 0.01", "B 1.81 0.07 0.00", "N 3.16 -0.43 0.00", "B 0.48 2.24 0.00", "N 1.76 1.56 0.00", "N 0.55 3.78 0.00", "B 3.23 -1.86 0.00", "B 4.38 0.32 0.00", "B 3.02 2.39 0.00", "N 4.32 1.76 -0.01", "N -4.36 -0.31 -0.01", "N -3.00 -2.36 0.00", "B -3.14 0.48 0.00", "N -1.80 -0.02 -0.01", "N -3.26 1.88 0.00", "B -0.56 -3.82 0.00", "N 0.64 -4.62 0.00", "B -1.70 -1.53 0.00", "N -0.47 -2.30 0.00"], "top_of_the_path": ["Ne 0.42 -0.24 0.00", "B -1.83 2.48 0.34", "N -0.64 1.86 0.76", "N -1.87 3.97 0.21", "B 1.88 -4.03 -0.23", "B 0.57 -2.22 -0.47", "N 1.88 -2.52 -0.23", "B 2.21 0.61 0.48", "N 3.12 -0.36 0.25", "B 0.49 2.58 0.63", "N 1.88 1.88 0.66", "N 0.62 4.01 0.38", "B 3.12 -1.80 0.01", "B 4.43 0.39 0.24", "B 3.16 2.60 0.45", "N 4.39 1.82 0.33", "N -4.38 -0.36 -0.21", "N -3.16 -2.55 -0.38", "B -3.06 0.34 -0.33", "N -1.93 -0.37 -0.74", "N -3.09 1.78 0.01", "B -0.67 -4.04 -0.45", "N 0.62 -4.71 -0.32", "B -1.98 -1.71 -0.62", "N -0.68 -2.57 -0.65"]}, "run_times": ["r²SCAN+rVV10 relaxations of the perfect sheet's unit in VASP, at eight lattice constants (2 atoms): 412 s on 8 vCPUs (AMD EPYC).", "r²SCAN+rVV10 relaxation in VASP, with any trials of other spin states, 6 runs (70 to 71 atoms): 526 to 2,883 s each on 16 vCPUs (AMD EPYC, Intel Xeon).", "a search for resting places and paths, by the learned potential PET-MAD-S 1.6 (71 atoms): 1,650 s on 8 vCPUs (AMD EPYC).", "r²SCAN+rVV10 relaxation of one image across its path, in VASP, 23 runs (71 atoms): 164 to 7,116 s each on 16 vCPUs (AMD EPYC, Intel Xeon).", "r²SCAN+rVV10 search for a saddle in VASP, with the guest's vibrations and any trials of other spin states there (71 atoms): 791 s on 16 vCPUs (AMD EPYC).", "single points in VASP, with any trials of other spin states, by r²SCAN+rVV10, rev-vdW-DF2, RPBE+D3(0), 4 runs (70 to 71 atoms): 407 to 3,489 s each on 16 vCPUs (AMD EPYC, Intel Xeon).", "single points in VASP, with any trials of other spin states, by r²SCAN+rVV10, HSE06+D3(BJ), 4 runs (70 to 71 atoms): 252 to 473 s each on 32 vCPUs (AMD EPYC, Intel Xeon).", "single points in VASP, with any trials of other spin states, by r²SCAN+rVV10 (70 atoms): 1,341 s on 16 vCPUs (AMD EPYC).", "single points in VASP, with any trials of other spin states, by r²SCAN+rVV10, rev-vdW-DF2, RPBE+D3(0) (1 atoms): 207 s on 8 vCPUs (AMD EPYC).", "single points in VASP, with any trials of other spin states, by r²SCAN+rVV10, HSE06+D3(BJ) (1 atoms): 106 s on 8 vCPUs (Intel Xeon).", "single points in VASP, with any trials of other spin states, by r²SCAN+rVV10 (1 atoms): 58 s on 8 vCPUs (AMD EPYC)."]}